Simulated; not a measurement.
{"formula": "Ca2Ir2Zn3Ga", "space_group": "Cm", "property": "electric field gradients and quadrupole couplings", "method": {"name": "r²SCAN", "program": "dft", "known_error": "These runs use's own PAW data, which differ from the ground state's."}, "notes": ["The gradients are for atoms at rest. Vzz is the tensor's principal value of largest size. A coupling is the size of eQVzz/h, for the isotope's tabulated quadrupole moment Q (Stone, IAEA, INDC(NDS)-0833, 2021). A site's number counts its element's sites in the structure's order.", "Spin–orbit coupling is left out, which can move the gradients at and beside Ir. In our tests it moved some heavy elements' by next to nothing, and Bi's in Bi₂Se₃ by over half."], "caution": "Some of these results are doubtful; see the notes after them.", "structure": {"cell": {"a": 10.435, "b": 4.155, "c": 7.012, "beta": 91.19}, "sites": [["Ca", "2a", 0, 0, 0], ["Ca", "2a", 0.1293, 0, 0.5036], ["Ir", "2a", 0.2798, 0, 0.9858], ["Ir", "2a", 0.8458, 0, 0.5168], ["Zn", "2a", 0.3964, 0, 0.3122], ["Zn", "2a", 0.4258, 0, 0.6913], ["Zn", "2a", 0.7309, 0, 0.1954], ["Ga", "2a", 0.7102, 0, 0.8105]], "relaxed_in": "r²SCAN", "starting_structure": "a calculated one from the Open Quantum Materials Database"}, "values": {"sites": {"Ca1": {"Vzz_1e21_V_per_m2": -3.32, "asymmetry": 0.89, "isotope": "43Ca", "quadrupole_coupling_size_MHz": 3.27, "highest_NQR_line_MHz": 0.642}, "Ca2": {"Vzz_1e21_V_per_m2": 3.44, "asymmetry": 0.89, "isotope": "43Ca", "quadrupole_coupling_size_MHz": 3.39, "highest_NQR_line_MHz": 0.665}, "Ir1": {"Vzz_1e21_V_per_m2": 4.82, "asymmetry": 0.89, "Vzz_axis": "at 87° to its shortest bond (to Ga)", "isotope": "191Ir", "quadrupole_coupling_size_MHz": 95.0, "highest_NQR_line_MHz": 53.4}, "Ir2": {"Vzz_1e21_V_per_m2": -5.39, "asymmetry": 0.57, "Vzz_axis": "at 87° to its shortest bond (to Ga)", "isotope": "191Ir", "quadrupole_coupling_size_MHz": 106, "highest_NQR_line_MHz": 56.0}, "Zn1": {"Vzz_1e21_V_per_m2": 6.12, "asymmetry": 0.38, "isotope": "67Zn", "quadrupole_coupling_size_MHz": 18.1, "highest_NQR_line_MHz": 5.28}, "Zn2": {"Vzz_1e21_V_per_m2": 2.62, "asymmetry": 0.45, "isotope": "67Zn", "quadrupole_coupling_size_MHz": 7.73, "highest_NQR_line_MHz": 2.24}, "Zn3": {"Vzz_1e21_V_per_m2": 6.54, "asymmetry": 0.45, "isotope": "67Zn", "quadrupole_coupling_size_MHz": 19.3, "highest_NQR_line_MHz": 5.58}, "Ga": {"Vzz_1e21_V_per_m2": 4.71, "asymmetry": 0.36, "isotope": "69Ga", "quadrupole_coupling_size_MHz": 19.5, "highest_NQR_line_MHz": 9.95}}}, "ground_state": {"method": "r²SCAN", "program": "dft", "energy_above_hull_meV_per_atom": 52, "magnetic_order": "none"}, "notes_on_the_results": {"notes": ["By Löwdin's projections in the DFT code, Ir1's d orbitals hold 8.45 electrons, and dxy + dx²−y² − (dxz + dyz)/2 − dz² is −0.09, with z along the axis of Vzz; Ir2's d orbitals hold 8.53 electrons, and dxy + dx²−y² − (dxz + dyz)/2 − dz² is −0.04, with z along the axis of Vzz. These counts move charge from anions to cations, so they compare only between sites with like neighbours, and to about 0.03 electron. A positive imbalance makes Vzz more positive, but uneven p orbitals, which aren't counted, often outweigh it.", "The gradient at Ir1 and Ir2 is less sure than the known error says.", "At Ca1, Ca2, Zn1, Zn2, Zn3 and Ga, a coarser mesh of k-points may change the gradient by up to a quarter, or by 0.04 × 10²¹ V/m² where it is small.", "Where the asymmetry is near 1, Vzz's sign and axis say little."]}, "run_times": {"this_property": ["r²SCAN single point with electric field gradients (8 atoms, 2,560 k-points): 39 s on 16 vCPUs (Intel Xeon).", "r²SCAN single point with electric field gradients on a coarser k-mesh as a check (8 atoms, 1,296 k-points): 2.5 min on 4 vCPUs (Intel Xeon).", "r²SCAN single point (8 atoms, 576 k-points): 35 s on 16 vCPUs (Intel Xeon).", "Together these used 30 vCPU-minutes."]}}